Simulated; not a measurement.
{"title": "AsH₃(g) → AsH₂* + H*, at the two atoms of one dimer (bare Si and bare Si) on Si₀.₇₅Ge₀.₂₅(001)-2×1", "sort": "dissociative adsorption", "process": "epitaxy on Si₀.₇₅Ge₀.₂₅ from the vapour, or its doping, pretreatment or contamination", "equation": "AsH₃(g) → AsH₂* + H*", "surface": "Si₀.₇₅Ge₀.₂₅(001)-2×1: rows of dimers, eight to a cell. It is clean. The site is the two atoms of one dimer (Si and Si), which are bare. In the equation, * marks a group on the surface.", "molecules": ["arsine"], "series": [{"series": "dissociative adsorption, as the crystal changes (reaction: AsH₃(g) → AsH₂* + H*; face: (001)-2×1; cover of the other sites: none; site: the two atoms of one dimer)", "what_changes": "the crystal", "here": "Si₀.₇₅Ge₀.₂₅, at the two atoms of one dimer (bare Si and bare Si)"}, {"series": "dissociative adsorption, as the strain changes (reaction: AsH₃(g) → AsH₂* + H*; crystal: Si₀.₇₅Ge₀.₂₅; face: (001)-2×1; cover of the other sites: none; at the two atoms of one dimer (bare Si and bare Si))", "what_changes": "the strain", "here": "none"}, {"series": "dissociative adsorption, as the reaction changes (crystal: Si₀.₇₅Ge₀.₂₅; face: (001)-2×1; cover of the other sites: none; at the two atoms of one dimer (bare Si and bare Si))", "what_changes": "the reaction", "here": "AsH₃(g) → AsH₂* + H*"}], "method": {"slab": "The slab has 7 atomic layers, and was built at the weighted mean of the r²SCAN+rVV10 lattice constants of Si and Ge. Its atoms are in one fixed random arrangement, apart from the site's, and other arrangements would give other values. Its lowest two layers are held, as is the underside's ending of H. The top's reconstruction and cover were chosen, and weren't tested against others. For this record DFT relaxed all but the 64 held atoms of the slab's 144 (Ge₂₇Si₈₅H₃₂), in a periodic cell of 15.53 by 15.53 Å at 90° (2.41 nm²) that is 27.5 Å high.", "dft": "Plane-wave PAW DFT in our DFT code, with a cutoff of 510 eV (around which the plane waves fade out), the single k-point (0.25, 0.25), Gaussian smearing of 0.02 eV and a dipole correction. Each gas is one molecule in a box, at the same cutoff. Structures were converged on r²SCAN+rVV10's own forces, to 0.03 eV/Å unless a doubt says otherwise, by our optimiser, in which a learned potential only chooses the next point. Each energy is then a single point with a search for lower electronic states, magnetic ones included. The values in HSE06-D3(BJ), rev-vdW-DF2 and RPBE are such single points on r²SCAN+rVV10's structures, and not those methods' own minima or saddles. RPBE has no dispersion term, so can put a state that dispersion binds, as it does a large adsorbed molecule, far too high.", "search": "Paths were searched with the potential PET-MAD (PET-MAD-S 1.6, learned from r²SCAN without spin), with D3(BJ) added. From 2 choices of reacting atoms it relaxed 211 poses with the bonds half made, tried to climb from 23 of them to saddles, and drove the bonds from 20 other starts, and found 24 paths, repeats included. Some of those tries were on this slab with its other bare atoms of group IV capped by H, since the potential can let them catch the fragments. A saddle from there was only a first guess on the bare slab. 3 of the lowest paths were then tried in DFT. The record gives one that runs downhill from the gas if there is one, and otherwise the lowest, preferring those without side reactions. Each saddle has a negative curvature in DFT, and was followed down on both sides. A lower path, or another reaction altogether, may exist. Any barrier between the gas and the path's start wasn't searched for in DFT.", "zero_point_terms": "They are harmonic, from the vibrations of 10 atoms at and around the reacting bonds, with all the others held. Each is for r²SCAN+rVV10's own states, and needn't suit a method whose value is between others. ", "warnings": "The optimiser's points go through the program's interface for dynamics, which can warn of a trajectory's energy whenever the search jumps to an unrelated structure. A real change of electronic state at a given structure shows against its single point, and is then listed as a doubt."}, "known_errors": ["This sort of step missed our check against measurements. Against 3 measured activation energies of hydrides' and HCl's sticking on Si(001) and Ge(001), with zero-point terms added and the lowest of our mechanisms for each, r²SCAN+rVV10 was off by 0.33 eV on average (98% of their mean size), and too low in each. On the same structures the error was 0.26 eV (77%) in HSE06-D3(BJ), 0.21 eV (62%) in rev-vdW-DF2, 0.19 eV (57%) in RPBE. An apparent activation energy of sticking is only a rough measure of the saddle's energy from the gas.", "In 94 random steps of this kind, a second search with two to four times the tries found a path more than 0.1 eV lower, or one with no barrier, in 6, where barriers averaged 1.0 eV. Six slower ones hadn't ended, and neither search can find a mechanism that wasn't among its routes.", "On our structures, mostly of non-metals, VASP's single points repeated 133 of r²SCAN+rVV10's barriers to 0.008 eV on average (1% of their mean size), and 159 reaction energies to 0.012 eV (1%). A finer k-mesh moved such values by under 0.01 eV on average (under 1%), and by 0.17 eV at most.", "Energies are electronic ones, extrapolated to no smearing, with no zero-point, thermal or entropy terms and no spin–orbit coupling. They hold for this slab and coverage, and the slab's size wasn't varied for this case."], "reacting_bonds": {"site_and_mechanism": "AsH₂ goes to a surface Si atom and H to the other", "bonds_to_form": ["As145–Si11", "H146–Si12"], "bonds_to_break": ["As145–H146"]}, "outcome": "One saddle was found on the path.", "values": [{"quantity": "barrier", "definition": "The energy of the saddle less that of the adsorbed complex. The path itself starts 0.05 eV above the latter, and no barrier between those two was calculated.", "eV": {"r²SCAN+rVV10": 0.61, "HSE06-D3(BJ)": 0.68, "rev-vdW-DF2": 0.59, "RPBE": 0.57}, "agreement": "The slab's 3 methods with dispersion span 0.09 eV, or 15% of r²SCAN+rVV10's value.", "zero_point_term_to_add_eV": {"r²SCAN+rVV10": -0.08}}, {"quantity": "saddle's energy from the gas", "definition": "The energy of the saddle less that of the reactants apart. It's negative where the saddle lies below the gas's level.", "eV": {"r²SCAN+rVV10": -0.38, "HSE06-D3(BJ)": -0.49, "rev-vdW-DF2": -0.24, "RPBE": 0.15}, "agreement": "The slab's 3 methods with dispersion agree on the sign, and span 0.25 eV, or 66% of r²SCAN+rVV10's value. RPBE, without dispersion, has the opposite sign to r²SCAN+rVV10.", "zero_point_term_to_add_eV": {"r²SCAN+rVV10": -0.01}}, {"quantity": "reverse barrier", "definition": "The energy of the saddle less that of the path's end.", "eV": {"r²SCAN+rVV10": 2.09, "HSE06-D3(BJ)": 2.04, "rev-vdW-DF2": 1.98, "RPBE": 1.98}, "agreement": "The slab's 3 methods with dispersion span 0.11 eV, or 5% of r²SCAN+rVV10's value.", "zero_point_term_to_add_eV": {"r²SCAN+rVV10": -0.08}}, {"quantity": "adsorption energy", "definition": "The energy of the adsorbed complex less that of the reactants apart. It's negative where the gas binds, before it reacts. Only places near the reacting sites were searched.", "eV": {"r²SCAN+rVV10": -0.99, "HSE06-D3(BJ)": -1.17, "rev-vdW-DF2": -0.83, "RPBE": -0.42}, "agreement": "The slab's 3 methods with dispersion agree on the sign, and span 0.34 eV, or 34% of r²SCAN+rVV10's value. RPBE, without dispersion, has the same sign as r²SCAN+rVV10.", "zero_point_term_to_add_eV": {"r²SCAN+rVV10": 0.07}}, {"quantity": "reaction energy", "definition": "The energy of the path's end less that of the reactants apart. It's negative where the step releases energy. The product is the minimum in which this path ends, and may not be the lowest.", "eV": {"r²SCAN+rVV10": -2.47, "HSE06-D3(BJ)": -2.53, "rev-vdW-DF2": -2.21, "RPBE": -1.82}, "agreement": "The slab's 3 methods with dispersion agree on the sign, and span 0.32 eV, or 13% of r²SCAN+rVV10's value. RPBE, without dispersion, has the same sign as r²SCAN+rVV10.", "zero_point_term_to_add_eV": {"r²SCAN+rVV10": 0.07}}], "rate_constants": {"about": "log₁₀ of rates in s⁻¹ over one saddle at one site, by harmonic transition-state theory. Each takes its method's energies, and r²SCAN+rVV10's quantum vibrations of the atoms that the zero-point terms cover, with those under 50 cm⁻¹ raised to that. The spread is that of the methods with dispersion. It isn't the whole error, since tunnelling, other paths, anharmonic motion and the other atoms' entropy are left out. None is given where a barrier is too low for the theory, or from a molecule that the method binds by under 3kT. They haven't been checked against measurements, and aren't rates of growth or etching.", "tables": [{"of": "From the gas over the saddle. It's for a free site and an ideal gas at 1 Torr, and holds while adsorbed molecules mostly desorb again. None is given where they would mostly fill the site.", "rates": [{"celsius": 400, "log10_per_second": {"r²SCAN+rVV10": null, "HSE06-D3(BJ)": null, "rev-vdW-DF2": 3.8, "RPBE": 0.8}}, {"celsius": 600, "log10_per_second": {"r²SCAN+rVV10": 4.3, "HSE06-D3(BJ)": null, "rev-vdW-DF2": 3.5, "RPBE": 1.2}}, {"celsius": 800, "log10_per_second": {"r²SCAN+rVV10": 4.1, "HSE06-D3(BJ)": 4.6, "rev-vdW-DF2": 3.4, "RPBE": 1.5}, "spread_in_decades": 1.2}, {"celsius": 1000, "log10_per_second": {"r²SCAN+rVV10": 3.9, "HSE06-D3(BJ)": 4.3, "rev-vdW-DF2": 3.3, "RPBE": 1.8}, "spread_in_decades": 1.0}]}, {"of": "From the adsorbed complex over the saddle. The molecule can desorb instead, so this doesn't rank gases by how readily they react. ", "rates": [{"celsius": 400, "log10_per_second": {"r²SCAN+rVV10": 8.5, "HSE06-D3(BJ)": 7.9, "rev-vdW-DF2": 8.6, "RPBE": 8.8}, "spread_in_decades": 0.7}, {"celsius": 600, "log10_per_second": {"r²SCAN+rVV10": 9.4, "HSE06-D3(BJ)": 9.0, "rev-vdW-DF2": 9.5, "RPBE": 9.6}, "spread_in_decades": 0.5}, {"celsius": 800, "log10_per_second": {"r²SCAN+rVV10": 10.0, "HSE06-D3(BJ)": 9.7, "rev-vdW-DF2": 10.1, "RPBE": 10.2}, "spread_in_decades": 0.4}, {"celsius": 1000, "log10_per_second": {"r²SCAN+rVV10": 10.4, "HSE06-D3(BJ)": 10.2, "rev-vdW-DF2": 10.5, "RPBE": 10.6}, "spread_in_decades": 0.3}]}, {"of": "Backwards from the path's end over the saddle.", "rates": [{"celsius": 400, "log10_per_second": {"r²SCAN+rVV10": -2.2, "HSE06-D3(BJ)": -1.8, "rev-vdW-DF2": -1.4, "RPBE": -1.4}, "spread_in_decades": 0.8}, {"celsius": 600, "log10_per_second": {"r²SCAN+rVV10": 1.3, "HSE06-D3(BJ)": 1.6, "rev-vdW-DF2": 2.0, "RPBE": 2.0}, "spread_in_decades": 0.7}, {"celsius": 800, "log10_per_second": {"r²SCAN+rVV10": 3.5, "HSE06-D3(BJ)": 3.8, "rev-vdW-DF2": 4.1, "RPBE": 4.0}, "spread_in_decades": 0.6}, {"celsius": 1000, "log10_per_second": {"r²SCAN+rVV10": 5.0, "HSE06-D3(BJ)": 5.2, "rev-vdW-DF2": 5.5, "RPBE": 5.5}, "spread_in_decades": 0.5}]}]}, "notes": ["HSE06-D3(BJ)'s values are less sure, since the program warned of the surface before the step, the saddle, the path's end and the adsorbed complex (dispersion reference change)."], "states": {"about": "All of these are r²SCAN+rVV10's, unless a key names another method. An atom's number is its place in the cell, and a bonded neighbour is any atom within about 1.3 times the sum of the covalent radii, which at a saddle can be a mere contact. Energies count from the surface before the step, with any arriving gas far away. An imaginary wavenumber is from DFT's curvature along a direction that the optimiser's model gave, so its size is a lower limit. Stiff vibrations are the harmonic ones above 1300 cm⁻¹, of the atoms around the reacting bonds alone. Bader's charges are left out where their basins were doubtful, and on a slab with covalent bonds between like atoms, where their signs can mislead. Löwdin's are on another scale, and are too positive by the electrons that their orbitals miss, as their mean shows. A slab's gap and edges are those of the whole thin slab at its k-points, surface states and underside included, so they aren't the material's own. Those points omit Γ, so they can overstate even the slab's gap, and serve only to compare states. Where a molecule has no bound empty level, its LUMO is a state of its box. The dipole is the whole cell's, and is positive where its positive end is on top.", "in_order": [{"state": "the surface before the step", "is": "a minimum", "bonded_neighbours_Å": {"Si11": "Si12 2.33, Si27 2.33, Ge23 2.37", "Si12": "Si11 2.33, Si28 2.38, Si24 2.39"}, "loewdin_charges_e": {"Si11": 0.25, "Si12": -0.13, "mean of all atoms": 0.04}, "gap_eV": {"r²SCAN+rVV10": 0.59, "HSE06-D3(BJ)": 0.96}, "band_edges_from_the_vacuum_eV": {"r²SCAN+rVV10": {"highest_filled": -5.3, "lowest_empty": -4.71}, "HSE06-D3(BJ)": {"highest_filled": -5.45, "lowest_empty": -4.49}}, "dipole_e_Å": -0.29}, {"state": "the arriving gas", "is": "a molecule of AsH₃", "lengths_Å": {"As145–H146": 1.52}, "stiff_vibrations_per_cm": [2189, 2204, 2204], "bonded_neighbours_Å": {"As145": "H148 1.52, H147 1.52, H146 1.52", "H146": "As145 1.52"}, "loewdin_charges_e": {"As145": 0.09, "H146": 0.03, "mean of all atoms": 0.04}, "homo_lumo_gap_eV": {"r²SCAN+rVV10": 6.79, "HSE06-D3(BJ)": 6.85}}, {"state": "the adsorbed complex", "is": "a minimum off the path, the lowest that was found with the gas whole, which may lie at another site", "energy_eV": -0.99, "lengths_Å": {"As145–H146": 1.5, "As145–Si16": 2.42, "As145–Ge32": 3.73}, "stiff_vibrations_per_cm": [2128, 2257, 2276], "bonded_neighbours_Å": {"Si16": "Si28 2.37, Si15 2.42, Ge32 2.42, As145 2.42", "Ge32": "Si47 2.40, Si16 2.42, Si48 2.42, Si4 2.44", "As145": "H146 1.50, H148 1.50, H147 1.51, Si16 2.42", "H146": "As145 1.50"}, "loewdin_charges_e": {"Si16": 0.14, "Ge32": -0.08, "As145": 0.44, "H146": 0.07, "mean of all atoms": 0.04}, "gap_eV": {"r²SCAN+rVV10": 0.61, "HSE06-D3(BJ)": 1.0}, "dipole_e_Å": 0.22, "other_bonds_since_the_reactants": "Si16–As145 formed"}, {"state": "the path's start", "is": "a minimum", "energy_eV": -0.94, "lengths_Å": {"As145–Si11": 2.42, "H146–Si12": 4.28, "As145–H146": 1.5}}, {"state": "the saddle", "is": "a saddle", "energy_eV": -0.38, "lengths_Å": {"As145–Si11": 2.41, "H146–Si12": 2.15, "As145–H146": 1.63}, "angles_deg": {"H146–As145–Si11": 87, "As145–H146–Si12": 113}, "imaginary_wavenumber_per_cm": 838, "stiff_vibrations_per_cm": [1510, 2097, 2246], "bonded_neighbours_Å": {"Si11": "Si27 2.35, Si12 2.42, Ge23 2.39, As145 2.41", "Si12": "Si28 2.38, Si24 2.38, Si11 2.42", "As145": "H147 1.50, H148 1.52, H146 1.63, Si11 2.41", "H146": "As145 1.63"}, "loewdin_charges_e": {"Si11": 0.12, "Si12": -0.16, "As145": 0.31, "H146": 0.06, "mean of all atoms": 0.04}, "gap_eV": {"r²SCAN+rVV10": 0.62, "HSE06-D3(BJ)": 0.99}, "dipole_e_Å": 0.15}, {"state": "the path's end", "is": "a minimum", "energy_eV": -2.47, "lengths_Å": {"As145–Si11": 2.38, "H146–Si12": 1.49, "As145–H146": 3.82}, "stiff_vibrations_per_cm": [2137, 2151, 2162], "bonded_neighbours_Å": {"Si11": "Si27 2.36, Si12 2.40, As145 2.38, Ge23 2.41", "Si12": "H146 1.49, Si28 2.36, Si24 2.37, Si11 2.40", "As145": "H147 1.52, H148 1.52, Si11 2.38", "H146": "Si12 1.49"}, "loewdin_charges_e": {"Si11": 0.13, "Si12": 0.17, "As145": 0.03, "H146": -0.04, "mean of all atoms": 0.04}, "gap_eV": {"r²SCAN+rVV10": 0.63, "HSE06-D3(BJ)": 1.0}, "dipole_e_Å": -0.23}]}, "structures": {"about": "Positions in Å of the reacting groups and the atoms that hold them, with the vacuum along +z. The slab is periodic in its plane, so two bonded atoms may be printed a cell apart. The minima and saddles are r²SCAN+rVV10's.", "the path's start": "Si11 8.70 7.82 14.86; Si12 11.05 7.77 15.40; Ge23 7.90 5.75 13.92; Si24 11.53 5.94 13.93; Si27 7.95 9.81 13.85; Si28 11.53 9.58 13.90; As145 7.53 7.88 16.98; H146 7.82 8.98 17.95; H147 7.68 6.67 17.86; H148 6.03 7.97 16.87", "the saddle": "Si11 8.61 7.82 14.90; Si12 11.00 7.77 15.25; Ge23 7.89 5.74 13.96; Si24 11.56 5.89 13.90; Si27 7.94 9.82 13.88; Si28 11.55 9.62 13.87; As145 8.59 8.05 17.30; H146 10.21 8.26 17.19; H147 8.55 6.67 17.88; H148 7.55 8.75 18.15", "the path's end": "Si11 8.47 7.82 15.11; Si12 10.87 7.77 15.08; Ge23 7.90 5.80 13.95; Si24 11.53 5.85 13.86; Si27 7.94 9.77 13.89; Si28 11.55 9.67 13.84; As145 7.76 8.00 17.37; H146 11.46 7.78 16.45; H147 7.91 6.50 17.59; H148 6.30 7.84 16.97"}, "run_times": ["relaxations with the learned potential PET-MAD and D3(BJ) (144 atoms): 56 s on 8 vCPUs (AMD EPYC).", "r²SCAN+rVV10 relaxation in our DFT code, with the learned potential PET-MAD choosing the steps, 5 runs (144 to 148 atoms): 130 to 241 s each on 16 vCPUs (AMD EPYC).", "r²SCAN+rVV10 single point in our DFT code, with a search for lower electronic states, 8 runs (144 to 148 atoms): 252 to 406 s each on 16 vCPUs (AMD EPYC, Intel Xeon).", "search for the step's paths with the learned potential PET-MAD and D3(BJ), 2 runs (148 to 162 atoms): 3,086 to 3,825 s each on 16 vCPUs (AMD EPYC, Intel Xeon).", "r²SCAN+rVV10 relaxation of a molecule in our DFT code, with the learned potential PET-MAD choosing the steps (4 atoms): 14 s on 8 vCPUs (AMD EPYC).", "r²SCAN+rVV10 single point of a molecule in our DFT code, with a search for lower electronic states (4 atoms): 15 s on 8 vCPUs (AMD EPYC).", "r²SCAN+rVV10 search for saddles and their ends in our DFT code, with the learned potential PET-MAD choosing the steps (148 atoms): 1,599 s on 16 vCPUs (AMD EPYC).", "rev-vdW-DF2 single point of a molecule in our DFT code, with a search for lower electronic states (4 atoms): 11 s on 8 vCPUs (AMD EPYC).", "RPBE single point of a molecule in our DFT code, with a search for lower electronic states (4 atoms): 7 s on 8 vCPUs (AMD EPYC).", "HSE06-D3(BJ) single point of a molecule in our DFT code, with a search for lower electronic states (4 atoms): 12 s on 8 vCPUs (AMD EPYC).", "rev-vdW-DF2 single point in our DFT code, with a search for lower electronic states (144 atoms): 108 s on 16 vCPUs (AMD EPYC).", "RPBE single point in our DFT code, with a search for lower electronic states (144 atoms): 115 s on 16 vCPUs (Intel Xeon).", "HSE06-D3(BJ) single point in our DFT code, with a search for lower electronic states (144 atoms): 25 s on one H200.", "rev-vdW-DF2 single points on 3 structures in our DFT code, with a search for lower electronic states (148 atoms): 431 s on 16 vCPUs (AMD EPYC).", "RPBE single points on 3 structures in our DFT code, with a search for lower electronic states (148 atoms): 358 s on 16 vCPUs (Intel Xeon).", "HSE06-D3(BJ) single points on 3 structures in our DFT code, with a search for lower electronic states (148 atoms): 71 s on one H200.", "r²SCAN+rVV10 force constants by finite differences in our DFT code, 4 runs (144 to 148 atoms): 619 to 1,837 s each on 16 vCPUs (AMD EPYC, Intel Xeon).", "r²SCAN+rVV10 force constants by finite differences in our DFT code (4 atoms): 38 s on 8 vCPUs (AMD EPYC)."]}